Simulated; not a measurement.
{"material": "amorphous Sc₀.₉Al₀.₁O₁.₅ on GaN", "family": "amorphous insulators on GaN and silicon carbide", "design": {"channel": "GaN", "host": "Sc", "guest": "Al", "share": 0.1, "nitrogen": 0}, "what": "one periodic stack of amorphous Sc₀.₉Al₀.₁O₁.₅ and GaN(0001), with two interfaces", "formula": "Al5Ga120Sc41H18N120O78", "method": "Quenched from the melt with the learned potential PET-MAD, and partly relaxed in r²SCAN with the channel's inner planes held. The barriers use this stack's line-up, HSE06 edges for the channel, and dielectric-dependent PBE0 edges for the vibrating glass. The channel is two mirrored halves, whose backs are capped with hydrogen and face each other across a gap.", "check_against_measurements": {"summary": "Barriers for holes were compared with 18 photoemission values from three groups, mostly of simple oxides on GaN. A change of insulator within one group's values was 0.63 eV off, against 1.03 eV for predicting no change, but among the metal oxides alone it was hardly better than predicting no change. Barriers for electrons failed the same check (1.6 eV off, no better than no change), and oxynitrides, the interface's own dipole and the other properties are unchecked.", "properties": {"barrier for holes": {"bar": "missed, with an error in a change of 0.63 eV, where 0.5 was allowed and predicting no change gives 1.03", "least_change_taken_as_resolved": "0.65 eV"}}, "failed": {"barrier for electrons": "an error in a change of 1.63 eV, against a bar of 0.50 and 1.60 for predicting no change"}}, "known_limit": "Against 12 measured cases on GaN and SiC, ten of this method's conduction edges were within about 0.8 eV, as often high as low. MgO's was about 3 eV too low, and that of an oxide of Al and Ti 1.5 eV too high. So a change in the barrier for electrons between insulators was no better than predicting none.", "caveats": ["By our own rule, a cell is partly crystallised if its cations' strongest Bragg peak is over half a perfect crystal's. Glassy ones have 0.15 to 0.4 of it, and some lie between.", "The hybrid's gaps of these glasses can miss those of real films by about 2 eV either way. Silica's is 9.9 eV against a measured 8.9 (Afanas'ev and Stesmans, 2000), and MgO's barriers on GaN are 2.3 eV for holes and 0.1 for electrons, against a measured 1.2 and 2.8 (Supardan and colleagues, 2019)."], "quench_ps": 13.8, "partly_crystallised": false, "strongest_bragg_peak_of_the_cations": 0.312, "barriers_ev": {"electrons": 1.744, "holes": 1.061}, "r2scan_gap_at_one_k_point_ev": 2.302, "largest_force_left_ev_angstrom": 0.034, "structure_from_learned_potential": {"lattice_angstrom": [[9.567, 5.524, 0.0], [-9.567, 5.524, 0.0], [0.0, 0.0, 46.628]], "sites_fractional": [["Ga", 0.0074, 0.5028, 0.601], ["Ga", 0.1704, 0.8352, 0.6013], ["Ga", 0.004, 0.0008, 0.6009], ["Ga", 0.1729, 0.3393, 0.6018], ["Ga", 0.343, 0.6708, 0.6015], ["Ga", 0.339, 0.1704, 0.6007], ["Ga", 0.5076, 0.5032, 0.6024], ["Ga", 0.6739, 0.8363, 0.6015], ["Ga", 0.507, 0.0021, 0.6009], ["Ga", 0.6725, 0.3355, 0.6018], ["Ga", 0.8436, 0.6707, 0.6019], ["Ga", 0.84, 0.1685, 0.6037], ["N", 0.1753, 0.6708, 0.588], ["N", 0.3378, 0.0021, 0.588], ["N", 0.1711, 0.1703, 0.5881], ["N", 0.3416, 0.5039, 0.5881], ["N", 0.507, 0.8356, 0.5874], ["N", 0.5057, 0.3366, 0.588], ["N", 0.6743, 0.668, 0.5885], ["N", 0.8388, 0.0026, 0.588], ["N", 0.6737, 0.1696, 0.5885], ["N", 0.8394, 0.5027, 0.588], ["N", 0.0058, 0.8355, 0.5871], ["N", 0.0051, 0.3353, 0.5882], ["Ga", 0.168, 0.6673, 0.5461], ["Ga", 0.3337, 0.0001, 0.546], ["Ga", 0.1671, 0.1672, 0.5461], ["Ga", 0.3345, 0.5004, 0.5462], ["Ga", 0.5008, 0.8334, 0.5459], ["Ga", 0.501, 0.3342, 0.5461], ["Ga", 0.6676, 0.6667, 0.5464], ["Ga", 0.8339, 0.0006, 0.5462], ["Ga", 0.6681, 0.1672, 0.5464], ["Ga", 0.8341, 0.5006, 0.5461], ["Ga", 0.0005, 0.8334, 0.5457], ["Ga", 0.0003, 0.3331, 0.5463], ["N", 0.0, 0.5, 0.5323], ["N", 0.1667, 0.8333, 0.5323], ["N", 0.0, 0.0, 0.5323], ["N", 0.1667, 0.3333, 0.5323], ["N", 0.3333, 0.6667, 0.5323], ["N", 0.3333, 0.1667, 0.5323], ["N", 0.5, 0.5, 0.5323], ["N", 0.6667, 0.8333, 0.5323], ["N", 0.5, 0.0, 0.5323], ["N", 0.6667, 0.3333, 0.5323], ["N", 0.8333, 0.6667, 0.5323], ["N", 0.8333, 0.1667, 0.5323], ["Ga", 0.0, 0.5, 0.4903], ["Ga", 0.1667, 0.8333, 0.4903], ["Ga", 0.0, 0.0, 0.4903], ["Ga", 0.1667, 0.3333, 0.4903], ["Ga", 0.3333, 0.6667, 0.4903], ["Ga", 0.3333, 0.1667, 0.4903], ["Ga", 0.5, 0.5, 0.4903], ["Ga", 0.6667, 0.8333, 0.4903], ["Ga", 0.5, 0.0, 0.4903], ["Ga", 0.6667, 0.3333, 0.4903], ["Ga", 0.8333, 0.6667, 0.4903], ["Ga", 0.8333, 0.1667, 0.4903], ["N", 0.1667, 0.6667, 0.4766], ["N", 0.3333, 1.0, 0.4766], ["N", 0.1667, 0.1667, 0.4766], ["N", 0.3333, 0.5, 0.4766], ["N", 0.5, 0.8333, 0.4766], ["N", 0.5, 0.3333, 0.4766], ["N", 0.6667, 0.6667, 0.4766], ["N", 0.8333, 1.0, 0.4766], ["N", 0.6667, 0.1667, 0.4766], ["N", 0.8333, 0.5, 0.4766], ["N", 0.0, 0.8333, 0.4766], ["N", 1.0, 0.3333, 0.4766], ["Ga", 0.1667, 0.6667, 0.4346], ["Ga", 0.3333, 1.0, 0.4346], ["Ga", 0.1667, 0.1667, 0.4346], ["Ga", 0.3333, 0.5, 0.4346], ["Ga", 0.5, 0.8333, 0.4346], ["Ga", 0.5, 0.3333, 0.4346], ["Ga", 0.6667, 0.6667, 0.4346], ["Ga", 0.8333, 1.0, 0.4346], ["Ga", 0.6667, 0.1667, 0.4346], ["Ga", 0.8333, 0.5, 0.4346], ["Ga", 0.0, 0.8333, 0.4346], ["Ga", 1.0, 0.3333, 0.4346], ["N", 0.0, 0.5, 0.4209], ["N", 0.1667, 0.8333, 0.4209], ["N", 0.0, 0.0, 0.4209], ["N", 0.1667, 0.3333, 0.4209], ["N", 0.3333, 0.6667, 0.4209], ["N", 0.3333, 0.1667, 0.4209], ["N", 0.5, 0.5, 0.4209], ["N", 0.6667, 0.8333, 0.4209], ["N", 0.5, 0.0, 0.4209], ["N", 0.6667, 0.3333, 0.4209], ["N", 0.8333, 0.6667, 0.4209], ["N", 0.8333, 0.1667, 0.4209], ["Ga", 0.0, 0.5, 0.3789], ["Ga", 0.1667, 0.8333, 0.3789], ["Ga", 0.0, 0.0, 0.3789], ["Ga", 0.1667, 0.3333, 0.3789], ["Ga", 0.3333, 0.6667, 0.3789], ["Ga", 0.3333, 0.1667, 0.3789], ["Ga", 0.5, 0.5, 0.3789], ["Ga", 0.6667, 0.8333, 0.3789], ["Ga", 0.5, 0.0, 0.3789], ["Ga", 0.6667, 0.3333, 0.3789], ["Ga", 0.8333, 0.6667, 0.3789], ["Ga", 0.8333, 0.1667, 0.3789], ["N", 0.1667, 0.6667, 0.3652], ["N", 0.3333, 1.0, 0.3652], ["N", 0.1667, 0.1667, 0.3652], ["N", 0.3333, 0.5, 0.3652], ["N", 0.5, 0.8333, 0.3652], ["N", 0.5, 0.3333, 0.3652], ["N", 0.6667, 0.6667, 0.3652], ["N", 0.8333, 1.0, 0.3652], ["N", 0.6667, 0.1667, 0.3652], ["N", 0.8333, 0.5, 0.3652], ["N", 0.0, 0.8333, 0.3652], ["N", 1.0, 0.3333, 0.3652], ["H", 0.3333, 1.0, 0.3433], ["H", 0.1667, 0.1667, 0.3433], ["H", 0.3333, 0.5, 0.3433], ["H", 0.5, 0.8333, 0.3433], ["H", 0.6667, 0.6667, 0.3433], ["H", 0.6667, 0.1667, 0.3433], ["H", 0.8333, 0.5, 0.3433], ["H", 0.0, 0.8333, 0.3433], ["H", 1.0, 0.3333, 0.3433], ["Ga", 0.9927, 0.4906, 0.9974], ["Ga", 0.1624, 0.8303, 0.9996], ["Ga", 0.9971, 0.994, 0.9981], ["Ga", 0.1612, 0.3264, 0.998], ["Ga", 0.3299, 0.6631, 0.0069], ["Ga", 0.3293, 0.1645, 0.0019], ["Ga", 0.4973, 0.4964, 0.001], ["Ga", 0.6644, 0.8287, 0.0009], ["Ga", 0.4937, 0.9984, 0.9989], ["Ga", 0.6647, 0.3318, 0.9997], ["Ga", 0.8322, 0.6616, 0.0009], ["Ga", 0.8311, 0.1628, 0.9993], ["N", 0.1608, 0.6611, 0.0126], ["N", 0.3296, 0.9956, 0.0141], ["N", 0.1614, 0.1616, 0.0138], ["N", 0.3284, 0.4948, 0.0135], ["N", 0.4971, 0.8324, 0.0138], ["N", 0.498, 0.331, 0.0146], ["N", 0.6645, 0.6632, 0.0143], ["N", 0.8309, 0.9956, 0.0135], ["N", 0.6631, 0.1627, 0.0127], ["N", 0.8313, 0.4959, 0.0141], ["N", 0.9973, 0.8297, 0.0139], ["N", 0.9966, 0.3289, 0.0133], ["Ga", 0.1635, 0.6657, 0.0558], ["Ga", 0.3331, 0.9994, 0.0557], ["Ga", 0.1653, 0.1657, 0.0554], ["Ga", 0.3324, 0.4971, 0.0562], ["Ga", 0.5014, 0.8352, 0.0563], ["Ga", 0.5004, 0.333, 0.056], ["Ga", 0.667, 0.6664, 0.0559], ["Ga", 0.8342, 0.0002, 0.0553], ["Ga", 0.6668, 0.1666, 0.055], ["Ga", 0.8332, 0.4993, 0.0555], ["Ga", 0.9996, 0.8337, 0.0555], ["Ga", 0.9996, 0.3329, 0.0549], ["N", 0.0, 0.5, 0.0694], ["N", 0.1667, 0.8333, 0.0694], ["N", 0.0, 0.0, 0.0694], ["N", 0.1667, 0.3333, 0.0694], ["N", 0.3333, 0.6667, 0.0694], ["N", 0.3333, 0.1667, 0.0694], ["N", 0.5, 0.5, 0.0694], ["N", 0.6667, 0.8333, 0.0694], ["N", 0.5, 0.0, 0.0694], ["N", 0.6667, 0.3333, 0.0694], ["N", 0.8333, 0.6667, 0.0694], ["N", 0.8333, 0.1667, 0.0694], ["Ga", 0.0, 0.5, 0.1114], ["Ga", 0.1667, 0.8333, 0.1114], ["Ga", 0.0, 0.0, 0.1114], ["Ga", 0.1667, 0.3333, 0.1114], ["Ga", 0.3333, 0.6667, 0.1114], ["Ga", 0.3333, 0.1667, 0.1114], ["Ga", 0.5, 0.5, 0.1114], ["Ga", 0.6667, 0.8333, 0.1114], ["Ga", 0.5, 0.0, 0.1114], ["Ga", 0.6667, 0.3333, 0.1114], ["Ga", 0.8333, 0.6667, 0.1114], ["Ga", 0.8333, 0.1667, 0.1114], ["N", 0.1667, 0.6667, 0.1251], ["N", 0.3333, 1.0, 0.1251], ["N", 0.1667, 0.1667, 0.1251], ["N", 0.3333, 0.5, 0.1251], ["N", 0.5, 0.8333, 0.1251], ["N", 0.5, 0.3333, 0.1251], ["N", 0.6667, 0.6667, 0.1251], ["N", 0.8333, 1.0, 0.1251], ["N", 0.6667, 0.1667, 0.1251], ["N", 0.8333, 0.5, 0.1251], ["N", 0.0, 0.8333, 0.1251], ["N", 1.0, 0.3333, 0.1251], ["Ga", 0.1667, 0.6667, 0.1671], ["Ga", 0.3333, 1.0, 0.1671], ["Ga", 0.1667, 0.1667, 0.1671], ["Ga", 0.3333, 0.5, 0.1671], ["Ga", 0.5, 0.8333, 0.1671], ["Ga", 0.5, 0.3333, 0.1671], ["Ga", 0.6667, 0.6667, 0.1671], ["Ga", 0.8333, 1.0, 0.1671], ["Ga", 0.6667, 0.1667, 0.1671], ["Ga", 0.8333, 0.5, 0.1671], ["Ga", 0.0, 0.8333, 0.1671], ["Ga", 1.0, 0.3333, 0.1671], ["N", 0.0, 0.5, 0.1808], ["N", 0.1667, 0.8333, 0.1808], ["N", 0.0, 0.0, 0.1808], ["N", 0.1667, 0.3333, 0.1808], ["N", 0.3333, 0.6667, 0.1808], ["N", 0.3333, 0.1667, 0.1808], ["N", 0.5, 0.5, 0.1808], ["N", 0.6667, 0.8333, 0.1808], ["N", 0.5, 0.0, 0.1808], ["N", 0.6667, 0.3333, 0.1808], ["N", 0.8333, 0.6667, 0.1808], ["N", 0.8333, 0.1667, 0.1808], ["Ga", 0.0, 0.5, 0.2228], ["Ga", 0.1667, 0.8333, 0.2228], ["Ga", 0.0, 0.0, 0.2228], ["Ga", 0.1667, 0.3333, 0.2228], ["Ga", 0.3333, 0.6667, 0.2228], ["Ga", 0.3333, 0.1667, 0.2228], ["Ga", 0.5, 0.5, 0.2228], ["Ga", 0.6667, 0.8333, 0.2228], ["Ga", 0.5, 0.0, 0.2228], ["Ga", 0.6667, 0.3333, 0.2228], ["Ga", 0.8333, 0.6667, 0.2228], ["Ga", 0.8333, 0.1667, 0.2228], ["N", 0.1667, 0.6667, 0.2365], ["N", 0.3333, 1.0, 0.2365], ["N", 0.1667, 0.1667, 0.2365], ["N", 0.3333, 0.5, 0.2365], ["N", 0.5, 0.8333, 0.2365], ["N", 0.5, 0.3333, 0.2365], ["N", 0.6667, 0.6667, 0.2365], ["N", 0.8333, 1.0, 0.2365], ["N", 0.6667, 0.1667, 0.2365], ["N", 0.8333, 0.5, 0.2365], ["N", 0.0, 0.8333, 0.2365], ["N", 1.0, 0.3333, 0.2365], ["H", 0.3333, 1.0, 0.2584], ["H", 0.1667, 0.1667, 0.2584], ["H", 0.3333, 0.5, 0.2584], ["H", 0.5, 0.8333, 0.2584], ["H", 0.6667, 0.6667, 0.2584], ["H", 0.6667, 0.1667, 0.2584], ["H", 0.8333, 0.5, 0.2584], ["H", 0.0, 0.8333, 0.2584], ["H", 1.0, 0.3333, 0.2584], ["Sc", 0.4992, 0.3394, 0.9404], ["Sc", 0.6453, 0.9762, 0.9421], ["O", 0.6052, 0.3326, 0.7457], ["O", 0.6848, 0.9833, 0.6958], ["Al", 0.657, 0.8681, 0.8227], ["Sc", 0.8664, 0.4316, 0.8331], ["O", 0.1231, 0.3951, 0.7421], ["O", 0.3404, 0.8455, 0.6859], ["O", 0.2451, 0.9531, 0.8512], ["O", 0.0185, 0.5226, 0.6403], ["O", 0.9482, 0.1449, 0.897], ["Sc", 0.8567, 0.9453, 0.8817], ["O", 0.2164, 0.5384, 0.6942], ["Sc", 0.5455, 0.3377, 0.8181], ["Sc", 0.7427, 0.137, 0.7871], ["O", 0.8859, 0.8274, 0.6912], ["O", 0.6783, 0.3548, 0.6412], ["O", 0.9882, 0.9837, 0.9583], ["Sc", 0.0721, 0.3809, 0.7844], ["O", 0.0287, 0.6507, 0.6924], ["Sc", 0.2557, 0.0492, 0.7731], ["O", 0.6372, 0.5015, 0.9132], ["O", 0.6797, 0.9663, 0.9022], ["O", 0.9032, 0.2936, 0.8506], ["O", 0.3485, 0.1754, 0.641], ["Sc", 0.1724, 0.1752, 0.6605], ["O", 0.5643, 0.6854, 0.8295], ["Sc", 0.9987, 0.8169, 0.9342], ["Al", 0.0165, 0.8521, 0.6605], ["Al", 0.9288, 0.995, 0.7799], ["Sc", 0.8619, 0.6682, 0.7194], ["O", 0.0271, 0.9955, 0.6401], ["O", 0.1987, 0.3488, 0.6411], ["O", 0.6574, 0.3417, 0.9602], ["O", 0.6689, 0.8248, 0.6408], ["O", 0.8201, 0.1326, 0.9596], ["O", 0.1601, 0.971, 0.9109], ["Sc", 0.3556, 0.0111, 0.6622], ["Sc", 0.755, 0.1444, 0.878], ["Sc", 0.3672, 0.5206, 0.8148], ["O", 0.711, 0.5202, 0.6874], ["O", 0.1468, 0.3074, 0.9597], ["O", 0.0403, 0.1444, 0.6955], ["Sc", 0.0596, 0.9, 0.8321], ["Sc", 0.4186, 0.0056, 0.828], ["Al", 0.0291, 0.9866, 0.7183], ["O", 0.1788, 0.1218, 0.7411], ["O", 0.0822, 0.01, 0.7957], ["O", 0.7263, 0.3, 0.8983], ["O", 0.2609, 0.8716, 0.7932], ["Sc", 0.6774, 0.8313, 0.7256], ["O", 0.6978, 0.5123, 0.7906], ["O", 0.8539, 0.1649, 0.6422], ["O", 0.936, 0.15, 0.7959], ["Sc", 0.3225, 0.5939, 0.7404], ["Sc", 0.5374, 0.8584, 0.6663], ["O", 0.3505, 0.6694, 0.642], ["O", 0.4969, 0.9862, 0.6401], ["Sc", 0.2157, 0.294, 0.7223], ["O", 0.4798, 0.9849, 0.9587], ["O", 0.1612, 0.8439, 0.9604], ["O", 0.5047, 0.7705, 0.7483], ["O", 0.2816, 0.5676, 0.7839], ["Sc", 0.5565, 0.4824, 0.7572], ["Sc", 0.6705, 0.6635, 0.9417], ["O", 0.439, 0.4128, 0.7964], ["Sc", 0.6937, 0.6831, 0.6647], ["Sc", 0.3194, 0.0111, 0.9397], ["Sc", 0.0079, 0.1936, 0.8391], ["Sc", 0.789, 0.6248, 0.8839], ["O", 0.8742, 0.3447, 0.6934], ["O", 0.7345, 0.5001, 0.8469], ["O", 0.8312, 0.6636, 0.9611], ["O", 0.3899, 0.4569, 0.7372], ["O", 0.8662, 0.7913, 0.8546], ["O", 0.9288, 0.5625, 0.7454], ["Sc", 0.8276, 0.4551, 0.9326], ["Sc", 0.1845, 0.6663, 0.6634], ["O", 0.1639, 0.8356, 0.642], ["Sc", 0.7864, 0.4116, 0.7696], ["O", 0.9363, 0.6325, 0.9079], ["O", 0.0455, 0.8406, 0.7395], ["O", 0.7121, 0.2863, 0.8078], ["O", 0.5019, 0.4999, 0.9616], ["Sc", 0.0249, 0.4802, 0.7189], ["O", 0.9949, 0.5053, 0.7988], ["O", 0.965, 0.4717, 0.9593], ["O", 0.4302, 0.1747, 0.9091], ["O", 0.7804, 0.8618, 0.7983], ["O", 0.3352, 0.3294, 0.6856], ["O", 0.3459, 0.1707, 0.9627], ["O", 0.45, 0.2688, 0.8574], ["O", 0.814, 0.7928, 0.911], ["Sc", 0.8609, 0.1561, 0.6822], ["O", 0.8694, 0.6924, 0.6423], ["O", 0.7015, 0.6652, 0.7392], ["O", 0.8667, 0.2918, 0.7611], ["O", 0.5419, 0.6931, 0.6891], ["O", 0.5642, 0.1039, 0.8605], ["O", 0.2176, 0.7084, 0.7444], ["Sc", 0.2045, 0.8432, 0.7166], ["O", 0.612, 0.0516, 0.755], ["Sc", 0.85, 0.4785, 0.6645], ["Sc", 0.7611, 0.6747, 0.8172], ["Sc", 0.5519, 0.1512, 0.7272], ["Sc", 0.429, 0.8815, 0.7673], ["O", 0.9606, 0.7275, 0.8075], ["Sc", 0.0762, 0.7001, 0.7776], ["Sc", 0.2551, 0.0982, 0.8774], ["O", 0.0747, 0.0669, 0.8576], ["O", 0.8861, 0.9699, 0.7428], ["O", 0.4194, 0.1447, 0.8009], ["O", 0.5209, 0.5104, 0.6433], ["O", 0.6375, 0.8111, 0.9613], ["O", 0.7763, 0.0014, 0.8474], ["Al", 0.559, 0.2377, 0.8814], ["Sc", 0.3524, 0.5107, 0.6672], ["O", 0.494, 0.1684, 0.6881], ["Sc", 0.9967, 0.1565, 0.9397], ["Sc", 0.5234, 0.3427, 0.6679], ["O", 0.167, 0.3638, 0.8231], ["O", 0.361, 0.0003, 0.7413], ["O", 0.1554, 0.9718, 0.6876], ["O", 0.5522, 0.9368, 0.8079]]}, "structure_after_r2scan": {"lattice_angstrom": [[9.567, 5.524, 0.0], [-9.567, 5.524, 0.0], [0.0, 0.0, 46.628]], "sites_fractional": [["Ga", 0.0058, 0.503, 0.6011], ["Ga", 0.1694, 0.8357, 0.6014], ["Ga", 0.0036, 0.0014, 0.6008], ["Ga", 0.172, 0.3395, 0.6019], ["Ga", 0.3415, 0.6709, 0.6016], ["Ga", 0.3382, 0.171, 0.6009], ["Ga", 0.5066, 0.5037, 0.6026], ["Ga", 0.6726, 0.837, 0.6016], ["Ga", 0.5058, 0.0024, 0.601], ["Ga", 0.6715, 0.3363, 0.6019], ["Ga", 0.8426, 0.6717, 0.602], ["Ga", 0.839, 0.1688, 0.6039], ["N", 0.1741, 0.6711, 0.5881], ["N", 0.337, 0.0027, 0.5881], ["N", 0.1708, 0.1709, 0.5881], ["N", 0.3409, 0.5044, 0.5882], ["N", 0.5058, 0.836, 0.5875], ["N", 0.5049, 0.3374, 0.5882], ["N", 0.6734, 0.6687, 0.5886], ["N", 0.8381, 0.0031, 0.5881], ["N", 0.6728, 0.1702, 0.5886], ["N", 0.8384, 0.5035, 0.5881], ["N", 0.0052, 0.836, 0.5871], ["N", 0.0043, 0.3358, 0.5883], ["Ga", 0.1678, 0.6674, 0.5462], ["Ga", 0.3336, 0.0002, 0.5462], ["Ga", 0.1671, 0.1674, 0.5462], ["Ga", 0.3345, 0.5005, 0.5463], ["Ga", 0.5007, 0.8335, 0.546], ["Ga", 0.5009, 0.3343, 0.5463], ["Ga", 0.6676, 0.6668, 0.5465], ["Ga", 0.8338, 0.0007, 0.5464], ["Ga", 0.6681, 0.1674, 0.5466], ["Ga", 0.8339, 0.5007, 0.5463], ["Ga", 0.0004, 0.8334, 0.5458], ["Ga", 0.0002, 0.3331, 0.5465], ["N", 0.0, 0.5, 0.5323], ["N", 0.1667, 0.8333, 0.5323], ["N", 0.0, 0.0, 0.5323], ["N", 0.1667, 0.3333, 0.5323], ["N", 0.3333, 0.6667, 0.5323], ["N", 0.3333, 0.1667, 0.5323], ["N", 0.5, 0.5, 0.5323], ["N", 0.6667, 0.8333, 0.5323], ["N", 0.5, 0.0, 0.5323], ["N", 0.6667, 0.3333, 0.5323], ["N", 0.8333, 0.6667, 0.5323], ["N", 0.8333, 0.1667, 0.5323], ["Ga", 0.0, 0.5, 0.4903], ["Ga", 0.1667, 0.8333, 0.4903], ["Ga", 0.0, 0.0, 0.4903], ["Ga", 0.1667, 0.3333, 0.4903], ["Ga", 0.3333, 0.6667, 0.4903], ["Ga", 0.3333, 0.1667, 0.4903], ["Ga", 0.5, 0.5, 0.4903], ["Ga", 0.6667, 0.8333, 0.4903], ["Ga", 0.5, 0.0, 0.4903], ["Ga", 0.6667, 0.3333, 0.4903], ["Ga", 0.8333, 0.6667, 0.4903], ["Ga", 0.8333, 0.1667, 0.4903], ["N", 0.1667, 0.6667, 0.4766], ["N", 0.3333, 1.0, 0.4766], ["N", 0.1667, 0.1667, 0.4766], ["N", 0.3333, 0.5, 0.4766], ["N", 0.5, 0.8333, 0.4766], ["N", 0.5, 0.3333, 0.4766], ["N", 0.6667, 0.6667, 0.4766], ["N", 0.8333, 1.0, 0.4766], ["N", 0.6667, 0.1667, 0.4766], ["N", 0.8333, 0.5, 0.4766], ["N", 0.0, 0.8333, 0.4766], ["N", 1.0, 0.3333, 0.4766], ["Ga", 0.1667, 0.6667, 0.4346], ["Ga", 0.3333, 1.0, 0.4346], ["Ga", 0.1667, 0.1667, 0.4346], ["Ga", 0.3333, 0.5, 0.4346], ["Ga", 0.5, 0.8333, 0.4346], ["Ga", 0.5, 0.3333, 0.4346], ["Ga", 0.6667, 0.6667, 0.4346], ["Ga", 0.8333, 1.0, 0.4346], ["Ga", 0.6667, 0.1667, 0.4346], ["Ga", 0.8333, 0.5, 0.4346], ["Ga", 0.0, 0.8333, 0.4346], ["Ga", 1.0, 0.3333, 0.4346], ["N", 0.0, 0.5, 0.4209], ["N", 0.1667, 0.8333, 0.4209], ["N", 0.0, 0.0, 0.4209], ["N", 0.1667, 0.3333, 0.4209], ["N", 0.3333, 0.6667, 0.4209], ["N", 0.3333, 0.1667, 0.4209], ["N", 0.5, 0.5, 0.4209], ["N", 0.6667, 0.8333, 0.4209], ["N", 0.5, 0.0, 0.4209], ["N", 0.6667, 0.3333, 0.4209], ["N", 0.8333, 0.6667, 0.4209], ["N", 0.8333, 0.1667, 0.4209], ["Ga", 0.0, 0.5, 0.3789], ["Ga", 0.1667, 0.8333, 0.3789], ["Ga", 0.0, 0.0, 0.3789], ["Ga", 0.1667, 0.3333, 0.3789], ["Ga", 0.3333, 0.6667, 0.3789], ["Ga", 0.3333, 0.1667, 0.3789], ["Ga", 0.5, 0.5, 0.3789], ["Ga", 0.6667, 0.8333, 0.3789], ["Ga", 0.5, 0.0, 0.3789], ["Ga", 0.6667, 0.3333, 0.3789], ["Ga", 0.8333, 0.6667, 0.3789], ["Ga", 0.8333, 0.1667, 0.3789], ["N", 0.1667, 0.6667, 0.3652], ["N", 0.3333, 1.0, 0.3652], ["N", 0.1667, 0.1667, 0.3652], ["N", 0.3333, 0.5, 0.3652], ["N", 0.5, 0.8333, 0.3652], ["N", 0.5, 0.3333, 0.3652], ["N", 0.6667, 0.6667, 0.3652], ["N", 0.8333, 1.0, 0.3652], ["N", 0.6667, 0.1667, 0.3652], ["N", 0.8333, 0.5, 0.3652], ["N", 0.0, 0.8333, 0.3652], ["N", 1.0, 0.3333, 0.3652], ["H", 0.3333, 1.0, 0.3433], ["H", 0.1667, 0.1667, 0.3433], ["H", 0.3333, 0.5, 0.3433], ["H", 0.5, 0.8333, 0.3433], ["H", 0.6667, 0.6667, 0.3433], ["H", 0.6667, 0.1667, 0.3433], ["H", 0.8333, 0.5, 0.3433], ["H", 0.0, 0.8333, 0.3433], ["H", 1.0, 0.3333, 0.3433], ["Ga", 0.9905, 0.4916, 0.9971], ["Ga", 0.1602, 0.8314, 0.9993], ["Ga", 0.9948, 0.9953, 0.998], ["Ga", 0.1588, 0.3271, 0.9977], ["Ga", 0.3285, 0.6641, 0.0066], ["Ga", 0.3275, 0.1657, 0.0018], ["Ga", 0.4954, 0.4975, 0.001], ["Ga", 0.6626, 0.8301, 0.001], ["Ga", 0.4909, 0.9989, 0.999], ["Ga", 0.6626, 0.3328, 0.9996], ["Ga", 0.8303, 0.6624, 0.0006], ["Ga", 0.8291, 0.1637, 0.9992], ["N", 0.1594, 0.6624, 0.0124], ["N", 0.3273, 0.9965, 0.014], ["N", 0.1595, 0.1626, 0.0137], ["N", 0.3263, 0.4954, 0.0134], ["N", 0.4954, 0.8335, 0.0139], ["N", 0.4964, 0.3321, 0.0146], ["N", 0.6631, 0.6644, 0.0141], ["N", 0.8293, 0.9969, 0.0136], ["N", 0.6611, 0.1636, 0.0126], ["N", 0.8295, 0.4968, 0.014], ["N", 0.9953, 0.8308, 0.0137], ["N", 0.9948, 0.3299, 0.0132], ["Ga", 0.1631, 0.6659, 0.0556], ["Ga", 0.3328, 0.9996, 0.0556], ["Ga", 0.165, 0.1658, 0.0552], ["Ga", 0.332, 0.4971, 0.0561], ["Ga", 0.5011, 0.8353, 0.0563], ["Ga", 0.5002, 0.333, 0.0559], ["Ga", 0.6669, 0.6665, 0.0558], ["Ga", 0.8341, 0.0004, 0.0552], ["Ga", 0.6665, 0.1667, 0.0549], ["Ga", 0.8329, 0.4995, 0.0554], ["Ga", 0.9992, 0.8338, 0.0553], ["Ga", 0.9993, 0.333, 0.0548], ["N", 0.0, 0.5, 0.0694], ["N", 0.1667, 0.8333, 0.0694], ["N", 0.0, 0.0, 0.0694], ["N", 0.1667, 0.3333, 0.0694], ["N", 0.3333, 0.6667, 0.0694], ["N", 0.3333, 0.1667, 0.0694], ["N", 0.5, 0.5, 0.0694], ["N", 0.6667, 0.8333, 0.0694], ["N", 0.5, 0.0, 0.0694], ["N", 0.6667, 0.3333, 0.0694], ["N", 0.8333, 0.6667, 0.0694], ["N", 0.8333, 0.1667, 0.0694], ["Ga", 0.0, 0.5, 0.1114], ["Ga", 0.1667, 0.8333, 0.1114], ["Ga", 0.0, 0.0, 0.1114], ["Ga", 0.1667, 0.3333, 0.1114], ["Ga", 0.3333, 0.6667, 0.1114], ["Ga", 0.3333, 0.1667, 0.1114], ["Ga", 0.5, 0.5, 0.1114], ["Ga", 0.6667, 0.8333, 0.1114], ["Ga", 0.5, 0.0, 0.1114], ["Ga", 0.6667, 0.3333, 0.1114], ["Ga", 0.8333, 0.6667, 0.1114], ["Ga", 0.8333, 0.1667, 0.1114], ["N", 0.1667, 0.6667, 0.1251], ["N", 0.3333, 1.0, 0.1251], ["N", 0.1667, 0.1667, 0.1251], ["N", 0.3333, 0.5, 0.1251], ["N", 0.5, 0.8333, 0.1251], ["N", 0.5, 0.3333, 0.1251], ["N", 0.6667, 0.6667, 0.1251], ["N", 0.8333, 1.0, 0.1251], ["N", 0.6667, 0.1667, 0.1251], ["N", 0.8333, 0.5, 0.1251], ["N", 0.0, 0.8333, 0.1251], ["N", 1.0, 0.3333, 0.1251], ["Ga", 0.1667, 0.6667, 0.1671], ["Ga", 0.3333, 1.0, 0.1671], ["Ga", 0.1667, 0.1667, 0.1671], ["Ga", 0.3333, 0.5, 0.1671], ["Ga", 0.5, 0.8333, 0.1671], ["Ga", 0.5, 0.3333, 0.1671], ["Ga", 0.6667, 0.6667, 0.1671], ["Ga", 0.8333, 1.0, 0.1671], ["Ga", 0.6667, 0.1667, 0.1671], ["Ga", 0.8333, 0.5, 0.1671], ["Ga", 0.0, 0.8333, 0.1671], ["Ga", 1.0, 0.3333, 0.1671], ["N", 0.0, 0.5, 0.1808], ["N", 0.1667, 0.8333, 0.1808], ["N", 0.0, 0.0, 0.1808], ["N", 0.1667, 0.3333, 0.1808], ["N", 0.3333, 0.6667, 0.1808], ["N", 0.3333, 0.1667, 0.1808], ["N", 0.5, 0.5, 0.1808], ["N", 0.6667, 0.8333, 0.1808], ["N", 0.5, 0.0, 0.1808], ["N", 0.6667, 0.3333, 0.1808], ["N", 0.8333, 0.6667, 0.1808], ["N", 0.8333, 0.1667, 0.1808], ["Ga", 0.0, 0.5, 0.2228], ["Ga", 0.1667, 0.8333, 0.2228], ["Ga", 0.0, 0.0, 0.2228], ["Ga", 0.1667, 0.3333, 0.2228], ["Ga", 0.3333, 0.6667, 0.2228], ["Ga", 0.3333, 0.1667, 0.2228], ["Ga", 0.5, 0.5, 0.2228], ["Ga", 0.6667, 0.8333, 0.2228], ["Ga", 0.5, 0.0, 0.2228], ["Ga", 0.6667, 0.3333, 0.2228], ["Ga", 0.8333, 0.6667, 0.2228], ["Ga", 0.8333, 0.1667, 0.2228], ["N", 0.1667, 0.6667, 0.2365], ["N", 0.3333, 1.0, 0.2365], ["N", 0.1667, 0.1667, 0.2365], ["N", 0.3333, 0.5, 0.2365], ["N", 0.5, 0.8333, 0.2365], ["N", 0.5, 0.3333, 0.2365], ["N", 0.6667, 0.6667, 0.2365], ["N", 0.8333, 1.0, 0.2365], ["N", 0.6667, 0.1667, 0.2365], ["N", 0.8333, 0.5, 0.2365], ["N", 0.0, 0.8333, 0.2365], ["N", 1.0, 0.3333, 0.2365], ["H", 0.3333, 1.0, 0.2584], ["H", 0.1667, 0.1667, 0.2584], ["H", 0.3333, 0.5, 0.2584], ["H", 0.5, 0.8333, 0.2584], ["H", 0.6667, 0.6667, 0.2584], ["H", 0.6667, 0.1667, 0.2584], ["H", 0.8333, 0.5, 0.2584], ["H", 0.0, 0.8333, 0.2584], ["H", 1.0, 0.3333, 0.2584], ["Sc", 0.4939, 0.3402, 0.9404], ["Sc", 0.6395, 0.9771, 0.9424], ["O", 0.5992, 0.3341, 0.7457], ["O", 0.6807, 0.9848, 0.696], ["Al", 0.6496, 0.8693, 0.823], ["Sc", 0.8595, 0.435, 0.8332], ["O", 0.1171, 0.3959, 0.7424], ["O", 0.3362, 0.8453, 0.686], ["O", 0.2381, 0.9554, 0.8515], ["O", 0.0147, 0.5234, 0.6402], ["O", 0.9439, 0.1482, 0.8964], ["Sc", 0.8486, 0.9466, 0.8817], ["O", 0.213, 0.5395, 0.6944], ["Sc", 0.5375, 0.3392, 0.8182], ["Sc", 0.7374, 0.1406, 0.7885], ["O", 0.8843, 0.83, 0.6911], ["O", 0.6758, 0.3572, 0.6412], ["O", 0.982, 0.9852, 0.9583], ["Sc", 0.0657, 0.3818, 0.7848], ["O", 0.0239, 0.6515, 0.6923], ["Sc", 0.2492, 0.049, 0.7734], ["O", 0.632, 0.5028, 0.9135], ["O", 0.6759, 0.9694, 0.9027], ["O", 0.8949, 0.2949, 0.8504], ["O", 0.3468, 0.1763, 0.6412], ["Sc", 0.1705, 0.1754, 0.6609], ["O", 0.5571, 0.6872, 0.8297], ["Sc", 0.9933, 0.8191, 0.9339], ["Al", 0.0142, 0.8534, 0.6605], ["Al", 0.9224, 0.997, 0.7803], ["Sc", 0.8574, 0.6701, 0.7194], ["O", 0.0269, 0.9969, 0.6399], ["O", 0.1969, 0.3482, 0.6411], ["O", 0.6527, 0.3434, 0.9603], ["O", 0.664, 0.825, 0.6408], ["O", 0.8154, 0.1327, 0.9597], ["O", 0.1534, 0.9737, 0.911], ["Sc", 0.3528, 0.0118, 0.6625], ["Sc", 0.7485, 0.1475, 0.8782], ["Sc", 0.3601, 0.5224, 0.8151], ["O", 0.7078, 0.5218, 0.6874], ["O", 0.1418, 0.3074, 0.9593], ["O", 0.0363, 0.1441, 0.6957], ["Sc", 0.0517, 0.9007, 0.8325], ["Sc", 0.4109, 0.0057, 0.8283], ["Al", 0.0247, 0.9877, 0.7186], ["O", 0.1753, 0.1233, 0.7411], ["O", 0.0746, 0.0082, 0.7957], ["O", 0.7197, 0.304, 0.8982], ["O", 0.2552, 0.872, 0.7933], ["Sc", 0.6724, 0.8334, 0.726], ["O", 0.6908, 0.5146, 0.7906], ["O", 0.8504, 0.1654, 0.6424], ["O", 0.9317, 0.1523, 0.7966], ["Sc", 0.3168, 0.5952, 0.7406], ["Sc", 0.5329, 0.8587, 0.6668], ["O", 0.3458, 0.6684, 0.642], ["O", 0.4919, 0.9848, 0.6401], ["Sc", 0.2093, 0.2952, 0.7224], ["O", 0.4733, 0.9847, 0.9588], ["O", 0.1558, 0.8451, 0.9602], ["O", 0.4979, 0.7735, 0.748], ["O", 0.2751, 0.5693, 0.7841], ["Sc", 0.5508, 0.4845, 0.7572], ["Sc", 0.6645, 0.6648, 0.9417], ["O", 0.4322, 0.4151, 0.7965], ["Sc", 0.6909, 0.6852, 0.6648], ["Sc", 0.3135, 0.0123, 0.9395], ["Sc", 0.0029, 0.1972, 0.84], ["Sc", 0.7819, 0.627, 0.8839], ["O", 0.8728, 0.347, 0.6937], ["O", 0.7267, 0.5025, 0.8471], ["O", 0.8256, 0.6626, 0.9607], ["O", 0.3843, 0.4588, 0.7371], ["O", 0.858, 0.7936, 0.8548], ["O", 0.9218, 0.564, 0.7456], ["Sc", 0.8223, 0.4607, 0.933], ["Sc", 0.1804, 0.6663, 0.6636], ["O", 0.1613, 0.8359, 0.642], ["Sc", 0.7788, 0.4131, 0.7699], ["O", 0.9307, 0.636, 0.9076], ["O", 0.0418, 0.8432, 0.7394], ["O", 0.7052, 0.2903, 0.8082], ["O", 0.4973, 0.5007, 0.9617], ["Sc", 0.0214, 0.4842, 0.7195], ["O", 0.9891, 0.5071, 0.7992], ["O", 0.9611, 0.4752, 0.9592], ["O", 0.4245, 0.1756, 0.9092], ["O", 0.773, 0.8645, 0.7985], ["O", 0.3319, 0.3303, 0.6859], ["O", 0.3415, 0.1718, 0.9627], ["O", 0.4425, 0.2701, 0.8577], ["O", 0.8066, 0.7938, 0.9112], ["Sc", 0.8573, 0.1573, 0.6825], ["O", 0.8668, 0.695, 0.6423], ["O", 0.6961, 0.6667, 0.7388], ["O", 0.8615, 0.2942, 0.7623], ["O", 0.5389, 0.6946, 0.6892], ["O", 0.5576, 0.106, 0.8607], ["O", 0.2064, 0.7043, 0.7441], ["Sc", 0.2012, 0.8447, 0.7168], ["O", 0.608, 0.0553, 0.756], ["Sc", 0.8472, 0.4789, 0.6649], ["Sc", 0.7535, 0.6763, 0.8174], ["Sc", 0.5467, 0.1519, 0.7278], ["Sc", 0.4259, 0.8848, 0.768], ["O", 0.9534, 0.7272, 0.8082], ["Sc", 0.0696, 0.6998, 0.7781], ["Sc", 0.2486, 0.1014, 0.8774], ["O", 0.0677, 0.0678, 0.8577], ["O", 0.882, 0.9716, 0.743], ["O", 0.4132, 0.145, 0.8012], ["O", 0.5184, 0.5117, 0.6434], ["O", 0.6335, 0.8127, 0.9616], ["O", 0.7678, 0.0028, 0.8476], ["Al", 0.5523, 0.2393, 0.8815], ["Sc", 0.3493, 0.5111, 0.6675], ["O", 0.492, 0.1694, 0.6883], ["Sc", 0.9912, 0.1574, 0.9393], ["Sc", 0.5212, 0.3442, 0.6684], ["O", 0.1614, 0.3664, 0.8237], ["O", 0.3564, 0.0003, 0.7417], ["O", 0.1527, 0.9724, 0.6874], ["O", 0.5454, 0.9386, 0.8083]]}, "definitions": "The barrier for holes is the channel's valence edge less the insulator's, and that for electrons is the insulator's conduction edge less the channel's. By our own rule, the glass's valence edge passes over one filled level for every 20 anions, which in oxides usually puts it 0.2 to 0.7 eV under the highest, and with nitrogen can put it further. Its conduction edge passes over up to as many empty levels that are spread over fewer than ten atoms.", "run_times": ["r²SCAN and HSE06 on the channel's crystal (4 atoms): 11 s on 16 vCPUs (Intel Xeon).", "melt, quench and vibrations of the glass with PET-MAD, 6 runs (105 atoms): 1,690 to 1,758 s each on 4 vCPUs (AMD EPYC).", "r²SCAN relaxation of the glass in the DFT code, 6 runs (105 atoms): 90 to 302 s each on 16 vCPUs (AMD EPYC, Intel Xeon).", "levels of the glass in the DFT code, once with HSE06 and twice with dielectric-dependent PBE0, 6 runs (105 atoms): 228 to 776 s each on 16 vCPUs (AMD EPYC, Intel Xeon).", "melt and quench of the insulator on the channel with PET-MAD, 10 runs (292 atoms): 810 to 1,954 s each on 16 vCPUs (AMD EPYC, Intel Xeon).", "r²SCAN relaxation of the stack in the DFT code, 10 runs (382 atoms): 311 to 629 s each on 16 vCPUs (AMD EPYC, Intel Xeon)."]}